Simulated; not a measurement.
{"formula": "MgNbRuIn", "space_group": "F-43m", "property": "Mössbauer parameters", "of": {"nucleus": "99Ru"}, "method": {"name": "r²SCAN", "program": "dft", "known_error": "In our tests its isomer shifts missed 11 measured ones by 0.06 mm/s on average, of a range of 1.9."}, "notes": ["The parameters are for atoms at rest. Velocities are for the γ ray of 89.4 keV.", "The isomer shift is against Ru metal, from the density at the nucleus by a straight line that is fitted to the measured shifts of 11 sites. Four of those are complex ions, which we calculated in salts of our own choice.", "The remaining notes are on the crystal's structure and ground state.", "In an intermetallic compound, boride, carbide or silicide of a transition metal, the gap in r²SCAN can be too wide as well as too narrow."], "structure": {"cell": {"a": 6.46}, "sites": [["Mg", "4a", 0, 0, 0], ["Nb", "4c", 0.25, 0.25, 0.25], ["Ru", "4b", 0.5, 0.5, 0.5], ["In", "4d", 0.75, 0.75, 0.75]], "relaxed_in": "r²SCAN", "starting_structure": "a calculated one from the Open Quantum Materials Database"}, "values": {"sites": {"Ru": {"isomer_shift_mm_per_s": -0.26, "quadrupole_coupling_mm_per_s": 0}}}, "ground_state": {"method": "r²SCAN", "program": "dft", "energy_above_hull_meV_per_atom": 70, "magnetic_order": "none"}, "notes_on_the_results": {"notes": ["By Löwdin's projections, Ru's d orbitals hold 7.49 electrons. These counts move charge from anions to cations, so they compare only between sites with like neighbours, and to about 0.03 electron."]}, "run_times": {"this_property": ["r²SCAN single point with electric field gradients (4 atoms, 8×8×8 k-mesh): 5 s on 4 vCPUs (AMD EPYC).", "r²SCAN single point (4 atoms, 8×8×8 k-mesh): 4 s on 4 vCPUs (AMD EPYC).", "Together these used 36 vCPU-seconds."]}}